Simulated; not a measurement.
{"formula": "Sr6CaHf(BO3)6", "space_group": "R-3", "property": "point defect", "of": {"defect": "O vacancy", "site": ["O", "18f", 0.0068, 0.2641, 0.1906]}, "method": {"name": "r²SCAN supercell at one k-point, searched from several starting structures in PBEsol, corrected for its size, and set against HSE06's band edges", "program": "VASP 6.6.1, with our DFT code for the band edges and the permittivity, and pydefect 0.10.1 for the correction", "known_error": "Seven anion vacancies' levels were 0.6 eV from measured ones on average; formation energies were 0.5 eV off for Schottky and Frenkel pairs, nearly all in halides, and a like calculation of neutral oxygen vacancies was 0.8 eV off."}, "notes": ["Charges from +2 to −2 were calculated, in a supercell of 128 atoms whose images lie 12.3 Å apart. There, at one mean-value k-point, away from Γ, VASP relaxed twelve defect structures with PBEsol, and then, with r²SCAN, the best at each charge that the defect held. A relaxation stops, often at its first step in the second functional, once it is predicted to gain under 4 meV more in the first or 8 meV in the second, and that gain is counted. One that runs out of steps may have up to 50 meV left. The size correction (after Kumagai and Oba) uses a static permittivity of 11.5 to 11.7 by axis. Of three sites it is on the one that is lowest at a charge of +2, by 0.93 and 1.20 eV in PBEsol. Its other charges were started only there, and on another site its levels may differ.", "The remaining notes are on the crystal's structure and ground state.", "The gap in r²SCAN is typically 20 to 30% too narrow, by our tests."], "caution": "Some of these results are doubtful; see the notes after them.", "structure": {"cell": {"a": 12.291, "c": 9.325}, "sites": [["Sr", "18f", 0.0362, 0.4666, 0.3128], ["Ca", "3a", 0, 0, 0], ["Hf", "3b", 0, 0, 0.5], ["B", "18f", 0.0597, 0.1961, 0.2376], ["O", "18f", 0.0068, 0.2641, 0.1906], ["O", "18f", 0.0345, 0.8669, 0.1538], ["O", "18f", 0.0437, 0.1587, 0.3825]], "relaxed_in": "r²SCAN", "starting_structure": "a calculated one from the Materials Cloud three-dimensional crystals database, as copied in the data set Massive Atomic Diversity"}, "values": {"host_band_gap_eV": 6.46, "stable_charges": [2, 0, -1, -2], "transition_levels": [{"charges": "+2/0", "above_valence_band_eV": 3.85, "below_conduction_band_eV": 2.62}, {"charges": "0/-1", "above_valence_band_eV": 5.86, "below_conduction_band_eV": 0.61}, {"charges": "-1/-2", "above_valence_band_eV": 6.24, "below_conduction_band_eV": 0.22}], "formation_energy_with_fermi_level_at_valence_band_top_eV": {"+2": -5.53, "+1": -1.43, "0": 2.16, "-1": 8.02, "-2": 14.26}, "formation_energy_with_fermi_level_in_mid_gap_eV": 0.93, "growth_for_these_energies": {"favours_the_defect": "most", "chemical_potentials_from_elements_at_0_K_eV": {"O": -4.44}, "in_equilibrium_with": ["solid Sr₃(BO₃)₂ from the Materials Project", "solid SrHfO₃ from the Materials Project", "solid HfB₂ from the Materials Project", "solid Ca₃(BO₃)₂ from the Materials Project"]}, "opposite_growth": {"chemical_potentials_from_elements_at_0_K_eV": {"O": -1.1}, "in_equilibrium_with": ["O₂ gas at 1000 K and 1 bar"], "adds_to_formation_energy_eV": 3.34}, "unpaired_electrons": {"+2": 0, "0": 0, "-1": 1, "-2": 0}, "capture_of_a_carrier": {"charge_before": 0, "captures": "hole", "zero_phonon_line_eV": 3.58, "relaxation_energy_eV": 1.49, "mean_phonon_energy_meV": 88, "huang_rhys_factor": 17.0, "classical_barrier_to_nonradiative_capture_eV": 0.74, "emission_peak_if_radiative_eV": 2.1, "emission_width_at_300_K_eV": 0.88}}, "ground_state": {"method": "r²SCAN", "program": "our DFT code", "energy_above_hull_meV_per_atom": 0, "magnetic_order": "none"}, "notes_on_the_results": {"notes": ["Aligned by the mean electrostatic potential, HSE06's valence-band top lies 0.84 eV below r²SCAN's, and its conduction-band bottom 0.32 eV above r²SCAN's, whose gap is 5.30 eV with the supercell's settings. These values leave out spin–orbit coupling, which narrows the ground state's gap by 0.03 eV. Unless it is said below, a deep level stays put while those edges move, so its depth changes by that edge's shift.", "The level (+2/0) takes more than one electron at once (negative U), and there the charge +1 lies 0.26 eV higher.", "At a charge of +2, its nearest B (at first 1.36 Å away) moves about 0.6 Å outwards. At a charge of 0, its nearest B (at first 1.36 Å away) moves about 0.15 Å inwards. At a charge of −1, with one unpaired electron and 52% of the atoms' spin on one B and one Hf, its nearest B (at first 1.36 Å away) moves about 0.2 Å inwards. At a charge of −2, its nearest B (at first 1.36 Å away) moves about 0.1 Å inwards.", "At a charge of 0 the defect can capture a hole from the valence-band top, which frees 3.58 eV. The atoms then move, by 3.2 amu^½ Å in mass-weighted distance, and give 1.49 eV to phonons, so the emission peaks at 2.10 eV. Of that relaxation, 0.42 eV is the correction for the cell's size, mostly for the ions' polarisation beyond it. The motion and its forces are only those within the cell. By the forces that set off that motion, the phonons' mean energy is 88 meV, and so the Huang–Rhys factor is 17. That makes the band 0.85 eV wide at half its height in the cold, and 0.88 eV at 300 K. The two states' parabolas cross 0.74 eV up, which is the classical barrier to capture without light. Any error in HSE06's gap passes into these energies. This capture is at the level (+1/0), 3.58 eV above the valence-band top and 2.88 eV below the conduction-band bottom. That isn't among the levels above, since the state at a charge of +1 misses being stable by 0.26 eV where it comes nearest. In that state, with one unpaired electron and 48% of the atoms' spin on one B, its nearest B (at first 1.36 Å away) moves about 0.05 Å outwards. Stiff modes rule the phonons' mean energy, so the Huang–Rhys factor is a lower bound. The hole is taken from its band's edge, though by this method it first traps itself in this crystal, by 1.06 eV, which would lower the zero-phonon line by as much. In our tests in GaN, this method's emission peaks were 0.15 to 0.9 eV too low.", "That near the conduction-band bottom, and at so high a charge, (−1/−2) may not lie in the gap at all, given the error of the correction for the cell's size.", "O₂ is taken as no richer than at 1000 K and 1 bar, and all else is at 0 K. With the Fermi level less than 2.77 eV above the valence-band top its energy is below zero, so it would form until it had pushed the Fermi level back.", "The level (−1/−2) lies inside r²SCAN's own conduction band, and would leave the gap if it moved with that edge to HSE06's. By this method, the last electron at a charge of −1 and −2 is bound hardly more deeply, if at all, than one that traps itself in the perfect crystal, which gains 1.00 eV with its self-interaction avoided. So it may belong or pass to the host, and those charges may not be stable. HSE06 often makes so wide a gap too narrow, by a few tenths of an eV or, in the widest, by over 2 eV, so levels may lie further from one edge or both than is given, and one just inside the true gap may be missed. The edges' error also passes into the formation energies of charged states, and of those with a shallow or localised carrier."]}, "run_times": {"this_property": ["Our DFT code, HSE06 single point with band energies (32 atoms, 3×3×3 k-mesh, bands at 1 k-point): 1.8 min on 16 vCPUs (AMD EPYC).", "Our DFT code, r²SCAN single point with band energies (32 atoms, 54 k-points, bands at 4 k-points): 8 s on 16 vCPUs (AMD EPYC).", "Our DFT code, r²SCAN DFPT Γ-point phonons, permittivity and Born charges with their ground state (32 atoms, 3×3×3 k-mesh, further k-points of its own for the field's response): 65 s on 16 vCPUs (AMD EPYC).", "pydefect, finite-size charge corrections, 16 runs: 2 to 4 s each on 4 vCPUs, summing to 39 s.", "Its runs, timed or not, include those on the perfect crystal, and any on an element, but not those behind its hull of competing phases."]}}